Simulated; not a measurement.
{"formula": "Zr2Co2Ir2ZnAl", "space_group": "P-4m2", "property": "electric field gradients and quadrupole couplings", "method": {"name": "r²SCAN", "program": "dft", "known_error": "These runs use the DFT code's usual PAW data, as the ground state did."}, "notes": ["The gradients are for atoms at rest. Vzz is the tensor's principal value of largest size. A coupling is the size of eQVzz/h, for the isotope's tabulated quadrupole moment Q (Stone, IAEA, INDC(NDS)-0833, 2021). A site's number counts its element's sites in the structure's order.", "Spin–orbit coupling is left out, which can move the gradients at and beside Ir. In our tests it moved some heavy elements' by next to nothing, and Bi's in Bi₂Se₃ by over half.", "The gradients are those of the magnetic state, whose order, uneven filling of the orbitals or slight distortion can give a site a gradient or an asymmetry that the structure's symmetry forbids. Where it makes a site's atoms differ, the largest is given. An NQR line leaves out the hyperfine field of that order, which would split it.", "The remaining notes are on the crystal's structure and ground state.", "r²SCAN puts the magnetic metals Cr, Fe and Co too low in energy beside many of their compounds, so one that has been made can seem unstable, most of all where that element is among its competing phases.", "r²SCAN can give a metal moments that are too large, or that the real one lacks, and can choose the wrong order."], "caution": "Some of these results are doubtful; see the notes after them.", "structure": {"cell": {"a": 4.392, "c": 6.231}, "sites": [["Zr", "1a", 0, 0, 0], ["Zr", "1c", 0.5, 0.5, 0.5], ["Co", "2g", 0, 0.5, 0.2513], ["Ir", "2g", 0, 0.5, 0.744], ["Zn", "1b", 0.5, 0.5, 0], ["Al", "1d", 0, 0, 0.5]], "relaxed_in": "r²SCAN", "starting_structure": "a calculated one from the Open Quantum Materials Database"}, "values": {"sites": {"Zr1": {"Vzz_1e21_V_per_m2": -1.15, "asymmetry": 0.28, "isotope": "91Zr", "quadrupole_coupling_size_MHz": 4.9, "highest_NQR_line_MHz": 1.45}, "Zr2": {"Vzz_1e21_V_per_m2": 1.52, "asymmetry": 0.18, "isotope": "91Zr", "quadrupole_coupling_size_MHz": 6.47, "highest_NQR_line_MHz": 1.93}, "Co": {"Vzz_1e21_V_per_m2": -0.55, "asymmetry": 0.2, "isotope": "59Co", "quadrupole_coupling_size_MHz": 5.55, "highest_NQR_line_MHz": 1.19}, "Ir": {"Vzz_1e21_V_per_m2": -2.14, "asymmetry": 0.81, "Vzz_axis": "at right angles to c", "isotope": "191Ir", "quadrupole_coupling_size_MHz": 42.3, "highest_NQR_line_MHz": 23.4}, "Zn": {"Vzz_1e21_V_per_m2": -0.28, "asymmetry": 0.7, "isotope": "67Zn", "quadrupole_coupling_size_MHz": 0.833, "highest_NQR_line_MHz": 0.231}, "Al": {"Vzz_1e21_V_per_m2": 0.11, "asymmetry": 0.9, "isotope": "27Al", "quadrupole_coupling_size_MHz": 0.403, "highest_NQR_line_MHz": 0.108}}}, "ground_state": {"method": "r²SCAN", "program": "dft", "energy_above_hull_meV_per_atom": 53, "magnetic_order": "antiferromagnetic"}, "notes_on_the_results": {"notes": ["At Ir, a coarser mesh of k-points changes the gradient by 9%.", "By Löwdin's projections in the DFT code, Ir's d orbitals hold 8.13 electrons, and dxy + dx²−y² − (dxz + dyz)/2 − dz² is +0.04, with z along the axis of Vzz. These counts move charge from anions to cations, so they compare only between sites with like neighbours, and to about 0.03 electron. A positive imbalance makes Vzz more positive, but uneven p orbitals, which aren't counted, often outweigh it.", "The gradient at Ir is less sure than the known error says.", "At Zr1, Zr2, Co, Zn and Al, a coarser mesh of k-points may change the gradient by up to a quarter, or by 0.04 × 10²¹ V/m² where it is small.", "Where the asymmetry is near 1, Vzz's sign and axis say little."]}, "run_times": {"this_property": ["r²SCAN single point with electric field gradients (16 atoms, 768 k-points, spin-polarised): 4.5 min on 16 vCPUs (Intel Xeon).", "r²SCAN single point with electric field gradients on a coarser k-mesh as a check (16 atoms, 360 k-points, spin-polarised): 2.4 min on 16 vCPUs (Intel Xeon).", "r²SCAN single point (16 atoms, 360 k-points, spin-polarised): 69 s on 16 vCPUs (Intel Xeon).", "Together these used 2.1 vCPU-hours."]}}